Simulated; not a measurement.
{"film": "fluorosilicate glass (SiOF) with 7% F", "guest": "In", "method": "Plane-wave PAW DFT in our DFT code, at Γ, in fixed periodic cells with one added atom of the guest. Many starts were proposed by a learned potential, and r²SCAN found every structure here, with a cutoff of 330 eV, coarse grids and a held total spin. Energies are single points at those structures, with a free spin and the program's search for lower electronic states, in r²SCAN, r²SCAN+rVV10 and PBEsol at 570 eV, and in HSE06 and DD-PBE0 at 510 eV. (The cutoffs are smooth, and the program's warnings quote their upper ends, 10% higher.) Another method may prefer another site, spin or path than r²SCAN's. DD-PBE0 is PBE0 with 1/ε∞ of exact exchange, here 0.48. A full shell with a wide gap was tested for a magnetic state only in r²SCAN. There is no spin–orbit coupling, and no thermal or zero-point term. A cell's highest filled and lowest empty Kohn–Sham levels are given where they lie at the guest, shifted for its images, which can put them outside the gap.", "cells": "The film is modelled by 5 periodic cells, with no surface, which were chosen from 12 for a low energy and a wide gap. Each was built from chosen groups, with no dangling bond, by Wooten, Winer and Weaire's bond switching on our own rough springs, at a chosen 2.1 g/cm³, so its chemistry is assumed, and a deposited film has more defects. The learned potential PET-MAD-S 1.6 then relaxed each, with or without a brief anneal, and kept whichever of 50 or more local disturbances lowered it, and r²SCAN+rVV10 relaxed it to zero stress. This record uses 3 of them.", "check_against_measurements": "We found no measured energy of solution or charge level to check these against. Ten ions' bonds in silica, two silicate glasses and As₂Se₃ were a mean of 3.7% from those in X-ray absorption, and mostly too long, which missed our mark of 3%. The measured ions have compensating charges nearby, which these lack, and six are in a glass of another composition.", "known_errors": "Cells scatter by a median 0.14 eV, and in 10 trials another seed's first search moved the stablest energy by a mean of 0.15 eV (each about 6% of a typical one), and at worst by 0.65 eV. In cells four times as large, 9 energies at charge +1 moved by a mean of 0.02 eV (about 1%), 16 at +2 by 0.10 eV (2%), and 10 at higher charges by 0.25 eV (5%), and at worst by 0.53 eV. About a tenth of charged sites have a potential that is centred away from the guest, and can be further off. VASP's r²SCAN, at the same structures, differed from 21 energies of solution by a mean of 0.04 eV (1.5%). A search twice as hard found a site over 0.1 eV lower for 16 of 81 charges, and ended that much higher for 3. Real films have rarer and deeper sites, and other defects, than a few small cells do, and their density may differ.", "film_alone": {"atoms_in_a_cell": {"Si": 36, "F": 8, "O": 68}, "density_g_per_cm3": 2.2, "r²SCAN_permittivity_at_Γ_as_a_median_of_three_cells": {"static": 3.58, "optical": 2.07}, "gap_at_Γ_eV": {"r²SCAN": 6.57, "r²SCAN+rVV10": 6.45, "PBEsol": 5.86, "HSE06": 7.68, "DD-PBE0": 10.86}}, "definitions": "An energy of solution is that of moving one atom from its own crystal (tetragonal In, relaxed in each semilocal method on a dense mesh), or from the vacuum, to the lowest site found in a cell. Any electrons go to or from the middle of that method's gap. A real contact sets another Fermi level, and each eV higher adds the charge × 1 eV, so a negative energy needn't mean that the metal dissolves. A charge is the whole cell's, and needn't be the guest's oxidation state. Its images are corrected by Kumagai and Oba's scheme. Charges from 0 to +3 were tried. A learned potential relaxed over 100 starts in a cell, in its voids and its bonds, and at each charge r²SCAN relaxed the lowest few and some others. The guest replaces no atom, so a slow reaction with the film could end lower. A charge has values only if r²SCAN leaves no loose electron, hole or spin in the film in at least half of the cells, though the film's own bonds may take up or give a pair of electrons. A level under 0 or over the gap lies in a band. Two of the film's atoms count as bonded up to 0.33 Å over their covalent radii's sum, unless both are Si, Ge, B or P and they share two or more N, O or C neighbours. A bond is listed as broken or made only if their distance also changes by over 0.5 Å, and a metal's contacts with metals, Si or Ge aren't listed.", "stablest_charge_at_mid-gap": {"r²SCAN": "+1", "r²SCAN+rVV10": "+1", "PBEsol": "+1", "HSE06": "+1", "DD-PBE0": "+1"}, "its_mean_energy_of_solution_eV": {"from_its_crystal": {"r²SCAN": 0.34, "r²SCAN+rVV10": 0.2, "PBEsol": 0.55}, "from_the_free_atom": {"r²SCAN": -2.06, "r²SCAN+rVV10": -2.44, "PBEsol": -2.18, "HSE06": -2.16, "DD-PBE0": -2.48}}, "references'_moments_μB": {"the_free_atom": 1.0}, "mean_charge_levels_over_the_valence_edge_eV": {"r²SCAN": {"+3/+2": -0.27, "+2/+1": -0.16, "+1/0": 5.15}, "r²SCAN+rVV10": {"+3/+2": -0.25, "+2/+1": -0.14, "+1/0": 5.1}, "PBEsol": {"+3/+1": -0.46, "+1/0": 4.92}, "HSE06": {"+3/+1": 0.53, "+1/0": 6.12}, "DD-PBE0": {"+3/+2": 2.5, "+2/+1": 2.55, "+1/0": 8.03}}, "methods_agree_on": {"the_stablest_charge": true, "the_sign_from_its_crystal": true, "the_sign_from_the_free_atom": true}, "by_charge": {"0": {"mean_from_its_crystal_eV": {"r²SCAN": 2.19, "r²SCAN+rVV10": 2.08, "PBEsol": 2.53}, "mean_from_the_free_atom_eV": {"r²SCAN": -0.2, "r²SCAN+rVV10": -0.56, "PBEsol": -0.19, "HSE06": 0.12, "DD-PBE0": 0.13}, "r²SCAN_lowest_sites": {"cell 1": {"from_its_crystal_eV": 2.21, "film's_bonds_changed": "none", "neighbours_Å": "none (the nearest is F at 2.88)", "guest's_Bader_charge_e": 0.22, "cell's_moment_μB": 1.0, "guest's_Hirshfeld_moment_μB": 0.64, "highest_filled_level": {"over_the_film's_valence_edge_eV": 5.95, "share_on_the_guest": 0.59}, "atoms_within_3.6_Å_of_the_guest_xyz": "F 0.00 2.68 -1.06; O -0.66 -2.92 -0.74; O -2.52 0.09 1.79; F 0.45 0.24 -3.16; O -1.12 -2.07 2.26; O -2.11 -1.51 -2.48"}, "cell 2": {"from_its_crystal_eV": 2.25, "film's_bonds_changed": "none", "neighbours_Å": "none (the nearest is F at 2.83)", "guest's_Bader_charge_e": 0.19, "cell's_moment_μB": 1.0, "guest's_Hirshfeld_moment_μB": 0.66, "highest_filled_level": {"over_the_film's_valence_edge_eV": 5.82, "share_on_the_guest": 0.62}, "atoms_within_3.6_Å_of_the_guest_xyz": "F 0.90 2.09 -1.68; O -1.69 0.03 -2.32; O -1.98 -2.22 -0.96; O 2.59 -0.65 1.66; O 2.38 1.91 1.48; Si -1.89 -1.58 -2.43; O 0.94 -2.61 2.22"}, "cell 3": {"from_its_crystal_eV": 2.12, "film's_bonds_changed": "none", "neighbours_Å": "none (the nearest is O at 2.97)", "guest's_Bader_charge_e": 0.15, "cell's_moment_μB": 1.0, "guest's_Hirshfeld_moment_μB": 0.71, "highest_filled_level": {"over_the_film's_valence_edge_eV": 5.62, "share_on_the_guest": 0.67}, "lowest_empty_level": {"over_the_film's_valence_edge_eV": 6.43, "share_on_the_guest": 0.57}, "atoms_within_3.6_Å_of_the_guest_xyz": "O 1.94 2.25 -0.18; O -2.24 -1.92 0.46; F -0.06 -3.20 0.68; O -0.48 3.23 -0.22"}}}, "+1": {"mean_from_its_crystal_eV": {"r²SCAN": 0.34, "r²SCAN+rVV10": 0.2, "PBEsol": 0.55}, "mean_from_the_free_atom_eV": {"r²SCAN": -2.06, "r²SCAN+rVV10": -2.44, "PBEsol": -2.18, "HSE06": -2.16, "DD-PBE0": -2.48}, "r²SCAN_lowest_sites": {"cell 1": {"from_its_crystal_eV": 0.26, "charge_correction_in_that_eV": 0.46, "film's_bonds_changed": "none", "neighbours_Å": "none (the nearest is F at 2.74)", "guest's_Bader_charge_e": 0.96, "cell's_moment_μB": 0, "lowest_empty_level": {"over_the_film's_valence_edge_eV": 4.76, "share_on_the_guest": 0.62}, "atoms_within_3.6_Å_of_the_guest_xyz": "F 0.47 0.33 -2.68; F -0.05 2.73 -0.58; O -0.55 -2.79 -0.24; O -1.96 -1.31 -1.83; O -2.32 0.22 2.14; O -0.96 -1.94 2.74; O 3.18 1.34 -0.99"}, "cell 2": {"from_its_crystal_eV": 0.27, "charge_correction_in_that_eV": 0.47, "film's_bonds_changed": "none", "neighbours_Å": "none (the nearest is F at 2.74)", "guest's_Bader_charge_e": 0.95, "cell's_moment_μB": 0, "highest_filled_level": {"over_the_film's_valence_edge_eV": -0.62, "share_on_the_guest": 0.62}, "lowest_empty_level": {"over_the_film's_valence_edge_eV": 5.03, "share_on_the_guest": 0.59}, "atoms_within_3.6_Å_of_the_guest_xyz": "F 0.27 -1.13 2.48; F 2.18 -1.62 0.57; O -1.18 -2.53 -0.40; O -1.37 2.34 1.24; O -3.26 0.18 0.10; O -0.24 -1.81 -2.73; Si -0.42 -3.06 -1.76"}, "cell 3": {"from_its_crystal_eV": 0.48, "charge_correction_in_that_eV": 0.45, "film's_bonds_changed": "none", "neighbours_Å": "none (the nearest is O at 2.71)", "guest's_Bader_charge_e": 0.93, "cell's_moment_μB": 0, "highest_filled_level": {"over_the_film's_valence_edge_eV": -0.38, "share_on_the_guest": 0.59}, "lowest_empty_level": {"over_the_film's_valence_edge_eV": 4.82, "share_on_the_guest": 0.6}, "atoms_within_3.6_Å_of_the_guest_xyz": "O 1.10 -1.33 2.08; O 1.12 -0.06 -2.51; O -2.51 0.96 -1.42; O 1.77 -2.50 -0.07; O -0.96 1.84 2.29; O 0.95 3.09 0.86; O -2.31 -1.68 -1.84; O 3.29 0.56 -1.06; Si -2.54 -0.24 -2.53; Si 2.05 -2.53 1.52"}}}, "+2": {"mean_from_its_crystal_eV": {"r²SCAN": 3.78, "r²SCAN+rVV10": 3.56, "PBEsol": 3.95}, "mean_from_the_free_atom_eV": {"r²SCAN": 1.38, "r²SCAN+rVV10": 0.92, "PBEsol": 1.23, "HSE06": 1.17, "DD-PBE0": 0.4}, "r²SCAN_lowest_sites": {"cell 1": {"from_its_crystal_eV": 3.67, "charge_correction_in_that_eV": 1.69, "film's_bonds_changed": "none", "neighbours_Å": "O 2.24, O 2.29, F 2.32, O 2.41", "guest's_Bader_charge_e": 1.55, "cell's_moment_μB": 1.0, "guest's_Hirshfeld_moment_μB": 0.64, "highest_filled_level": {"over_the_film's_valence_edge_eV": -0.95, "share_on_the_guest": 0.56}, "lowest_empty_level": {"over_the_film's_valence_edge_eV": 0.42, "share_on_the_guest": 0.57}, "atoms_within_3.6_Å_of_the_guest_xyz": "O -1.91 1.15 -0.22; O 0.75 -2.15 -0.16; F 0.78 0.22 2.18; O -1.22 -1.65 1.26; O -1.89 -0.72 -1.92; Si -0.42 -2.99 0.71; Si -2.46 0.80 -1.76; O 2.75 -1.14 -1.45; F 1.53 1.71 -2.40; Si 2.42 -2.25 -0.35; O -1.06 3.03 1.33; Si -2.42 2.36 0.84"}, "cell 2": {"from_its_crystal_eV": 3.66, "charge_correction_in_that_eV": 1.7, "film's_bonds_changed": "none", "neighbours_Å": "O 2.26, O 2.27, F 2.37, O 2.40", "guest's_Bader_charge_e": 1.55, "cell's_moment_μB": 1.0, "guest's_Hirshfeld_moment_μB": 0.64, "highest_filled_level": {"over_the_film's_valence_edge_eV": -1.0, "share_on_the_guest": 0.57}, "lowest_empty_level": {"over_the_film's_valence_edge_eV": 0.31, "share_on_the_guest": 0.58}, "atoms_within_3.6_Å_of_the_guest_xyz": "O -1.12 -1.70 0.98; O 1.91 0.31 1.19; F 1.37 -1.56 -1.13; O -2.36 -0.07 -0.38; F 0.02 0.22 2.72; Si -2.70 -1.32 0.62; O -1.65 1.28 -2.40; O 2.82 1.11 -1.12; Si 1.60 0.40 2.84; Si 3.31 0.58 0.32; Si -2.99 0.82 -1.64; Si 1.58 -1.62 -2.76"}, "cell 3": {"from_its_crystal_eV": 4.0, "charge_correction_in_that_eV": 1.74, "film's_bonds_changed": "none", "neighbours_Å": "O 2.24, O 2.29, O 2.45, O 2.56", "guest's_Bader_charge_e": 1.49, "cell's_moment_μB": 1.0, "guest's_Hirshfeld_moment_μB": 0.61, "highest_filled_level": {"over_the_film's_valence_edge_eV": -1.26, "share_on_the_guest": 0.53}, "lowest_empty_level": {"over_the_film's_valence_edge_eV": 0.0, "share_on_the_guest": 0.57}, "atoms_within_3.6_Å_of_the_guest_xyz": "O 1.12 1.70 -0.94; O 0.75 -0.57 2.08; O -1.40 1.44 1.40; O 1.33 -0.44 -2.13; O 2.83 0.25 0.83; Si 2.13 0.99 -2.10; O -3.01 -0.60 0.92; Si -2.49 0.36 2.10; Si 2.40 -0.32 2.28; Si 1.02 3.24 -0.27; O -0.55 3.42 -0.04; Si -0.28 -1.40 3.16; O -1.63 -0.53 3.13"}}}, "+3": {"mean_from_its_crystal_eV": {"r²SCAN": 7.34, "r²SCAN+rVV10": 7.04, "PBEsol": 7.33}, "mean_from_the_free_atom_eV": {"r²SCAN": 4.94, "r²SCAN+rVV10": 4.39, "PBEsol": 4.61, "HSE06": 4.47, "DD-PBE0": 3.34}, "r²SCAN_lowest_sites": {"cell 1": {"from_its_crystal_eV": 7.51, "charge_correction_in_that_eV": 3.76, "film's_bonds_changed": "none", "neighbours_Å": "O 2.06, O 2.09, O 2.14, F 2.23, O 2.34", "guest's_Bader_charge_e": 2.11, "cell's_moment_μB": 0, "lowest_empty_level": {"over_the_film's_valence_edge_eV": -0.28, "share_on_the_guest": 0.49}, "atoms_within_3.6_Å_of_the_guest_xyz": "O -1.21 1.61 -0.43; O 1.14 -1.74 -0.20; O -0.91 -1.54 1.16; F 1.19 0.51 1.81; O -1.32 -0.39 -1.90; Si 0.06 -2.83 0.63; Si -1.93 1.17 -1.93; Si -1.92 2.72 0.72; Si 2.86 -1.90 -0.46; Si -1.96 -1.40 2.49"}, "cell 2": {"from_its_crystal_eV": 7.44, "charge_correction_in_that_eV": 3.88, "film's_bonds_changed": "none", "neighbours_Å": "O 2.15, F 2.17, F 2.21, O 2.27, O 2.28, O 2.28, O 2.59", "guest's_Bader_charge_e": 2.13, "cell's_moment_μB": 0, "lowest_empty_level": {"over_the_film's_valence_edge_eV": 0.32, "share_on_the_guest": 0.43}, "atoms_within_3.6_Å_of_the_guest_xyz": "O -0.53 -1.26 1.66; F -0.95 1.76 0.84; F -0.75 -0.26 -2.07; O 0.44 -2.19 -0.40; O 2.18 -0.29 0.61; O 1.49 1.47 -0.92; O -2.54 -0.15 -0.49; Si 2.64 0.24 -0.91; O 2.06 -0.88 -1.89; Si -0.12 -2.81 1.03; Si -2.35 0.20 -2.09; Si 1.44 -2.40 -1.76; Si -2.02 1.79 2.13; O -1.21 0.82 3.12; Si -0.91 -0.76 3.28"}, "cell 3": {"from_its_crystal_eV": 7.06, "charge_correction_in_that_eV": 3.79, "film's_bonds_changed": "none", "neighbours_Å": "O 2.23, O 2.25, O 2.25, O 2.26, O 2.30, O 2.33, O 2.36", "guest's_Bader_charge_e": 2.07, "cell's_moment_μB": 0, "lowest_empty_level": {"over_the_film's_valence_edge_eV": 0.67, "share_on_the_guest": 0.43}, "atoms_within_3.6_Å_of_the_guest_xyz": "O -1.78 1.32 0.29; O 2.10 0.76 0.23; O 1.55 -1.63 0.14; O -0.74 -1.99 0.79; O -0.59 0.43 2.18; O 0.59 0.78 -2.12; O -1.31 -0.70 -1.83; Si -2.21 0.65 1.78; Si 2.83 -0.67 -0.26; Si -0.96 0.65 -2.75; Si 0.68 -2.87 0.87; O 0.93 3.03 0.46; O -2.88 -0.75 1.47; Si -2.42 -2.19 0.88; Si 2.40 2.38 0.61; O -1.87 1.85 -2.22; O 2.85 -0.57 -1.86; Si -2.21 2.54 -0.80; Si 2.03 0.36 -2.88"}}}}, "run_times": ["the guest's starting places, by geometry alone, 3 runs: 9 to 10 s each on 4 vCPUs (AMD EPYC).", "relaxations with a learned potential, and not DFT, 24 runs (113 atoms): 5 to 27 s each on one shared H100.", "relaxations at each charge, in r²SCAN at the searches' cutoff, in our DFT code, 3 runs (113 atoms): 1,699 to 2,141 s each on 8 vCPUs (AMD EPYC, Intel Xeon).", "single points in r²SCAN, then r²SCAN+rVV10, then PBEsol, with the search for lower states, in our DFT code, 15 runs (112 to 113 atoms): 63 to 485 s each on 8 vCPUs (AMD EPYC, Intel Xeon).", "single points in HSE06, then DD-PBE0, with the search for lower states, in our DFT code, 3 runs (112 atoms): 13 to 17 s each on one H200.", "single points in HSE06, then DD-PBE0, with the search for lower states, in our DFT code, 12 runs (113 atoms): 145 to 862 s each on 16 vCPUs (AMD EPYC, Intel Xeon).", "relaxations of the film with the guest taken out, in r²SCAN at the searches' cutoff, in our DFT code, 3 runs (112 atoms): 165 to 281 s each on 4 vCPUs (AMD EPYC, Intel Xeon).", "the free atom in r²SCAN, in our DFT code (1 atoms): 252 s on 8 vCPUs (AMD EPYC).", "the free atom in r²SCAN+rVV10, in our DFT code (1 atoms): 210 s on 8 vCPUs (AMD EPYC).", "the free atom in PBEsol, in our DFT code (1 atoms): 164 s on 8 vCPUs (AMD EPYC).", "the free atom in HSE06, in our DFT code (1 atoms): 143 s on 8 vCPUs (AMD EPYC).", "the free atom in DD-PBE0, in our DFT code (1 atoms): 190 s on 8 vCPUs (AMD EPYC).", "the guest's own crystal, relaxed in r²SCAN, in our DFT code (1 atoms): 46 s on 8 vCPUs (AMD EPYC).", "the guest's own crystal, relaxed in r²SCAN+rVV10, in our DFT code (1 atoms): 32 s on 8 vCPUs (AMD EPYC).", "the guest's own crystal, relaxed in PBEsol, in our DFT code (1 atoms): 26 s on 8 vCPUs (AMD EPYC)."]}